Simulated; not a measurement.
{"property": "formation energy and charge levels of a defect in a 2D semiconductor or insulator", "host": "monolayer WS₂ (2H)", "formula": "WS2", "defect": "an adatom of P", "symbol": "P_ad", "series": ["Adatoms on monolayer WS₂, with what is put in changing", "Monolayers with P as an adatom, with the host changing"], "method": "Plane-wave PAW DFT in our DFT code, on a free-standing monolayer that repeats only in its plane, with no symmetry and no vibrations. r²SCAN+rVV10 made 87 rough relaxations in a cell of 48 sites at one k-point, from different sites, remade bonds, random moves and net spins, and from the lowest neutral shapes among 120 relaxations in the learned potential PET-MAD and in another. r²SCAN+rVV10 relaxed the lowest few at each charge in the main cell of 108 sites at Γ, and HSE06, which has no dispersion here, relaxed the lowest few of those, and each charge's shape at the next. r²SCAN+rVV10 also tried HSE06's lowest. rev-vdW-DF2 relaxed only r²SCAN+rVV10's lowest, or failing that HSE06's. Each of these three functionals has its own lattice, which is held. Forces were brought under 0.025 eV/Å. The charges from −2 to +2 were tried. The screened hybrid is a single point on HSE06's structure. It is r²SCAN with a share of exact exchange that follows the sheet's calculated screening, from 7% at short range to 100% at long range. Spin–orbit coupling is only in the values that name it, which are single points with any moment along the normal. Each listed charge's lowest state in the main cell was tested by our DFT code's search for lower electronic states. A charged cell is corrected to a lone defect by our own form of the dielectric-slab correction (after Komsa and others, Phys. Rev. X 4, 031044), with r²SCAN+rVV10's static polarisabilities and the far atoms' potentials.", "lab_check_and_known_error": "This kind missed its lab check for levels, sites and ionisation energies, and passed it for the type of doping. The levels were measured by tunnelling in Mo and W dichalcogenides on substrates, while these sheets are free, and are themselves uncertain by 0.1 to 0.35 eV. With spin–orbit shifts added, HSE06's one-electron levels missed 21 measured depths by 0.30 eV on average (14% of the gap, against a mark of 10%), mostly by being shallower, and ordered 87% of clearly different pairs rightly. Its charge transition levels missed 12 by 0.29 eV (15%), the screened hybrid's by 0.27 (14%), and both ordered only 55% rightly. HSE06 had the measured type of doping in 24 of 26 cases, and the site, shape or spin in 10 of 14, some of them measured on thicker crystals, and two hosts' ionisation energies missed by 3% on average. Before doubtful measurements were set aside those were 25 of 29, 10 of 15 and, for three hosts, 6%. No formation energy was checked against a measurement. In r²SCAN+rVV10, and mostly in Mo and W dichalcogenides, a cell about twice as large moved formation energies and levels by 0.02 eV on average (under 1% of the mean energy or gap), though a shallow carrier's can move by 0.2. In that functional VASP repeated 49 formation energies to 0.02 eV on average (0.7% of their mean size), and 99 levels to under 0.01 eV (0.3% of the gap). In 59 cases from across this kind, a search with three times the starts found an HSE06 state that was over 0.1 eV lower (4% of a typical gap) at 10 of 195 charges, by up to 0.85 eV, though at none in a Mo or W dichalcogenide.", "definitions": "A defect counts as named while its guests stay near their sites and no other atom leaves its own by most of a bond. Other defects of the same atoms, such as swaps, weren't searched in full. Charge transition levels are thermodynamic, between the lowest shapes and spins found at each charge, and include the weakly screened energy of charging a sheet in vacuum. Of the band gaps, only the screened hybrid's and G₀W₀'s have that energy too, so a level just beyond another method's edge (a negative depth) can be inside a free sheet's gap. The screened hybrid's depths can be a few tenths of an eV too large, as its gap is mostly wider than G₀W₀'s and lacks spin–orbit coupling. A substrate or a dielectric would narrow the gap, and make donors and acceptors shallower. A carrier spreads over the cell if its mean weight on the outer half of the atoms is over 60% of that on all. A charge that is only such a carrier isn't counted, and a method that doesn't hold a charge has no value for its levels. A defect that is positive at mid-gap acts as a donor, and one that is negative as an acceptor, while a neutral one may still be a deep trap. There two charges are given where a level lies within 0.1 eV, and a neutral defect's spread carrier counts as given up. The screening length is 2π times the in-plane polarisability. One-electron levels are Kohn–Sham eigenvalues above that method's valence band, aligned by the far atoms with no charge correction. They're among the ten bands on either side of the last filled one, less those that spread over the cell. Without spin or spin–orbit coupling each holds two electrons. HSE06's solid reservoirs have r²SCAN+rVV10's cells, which are scaled to its own minimum unless they hold layers, chains or molecules. In a limit that is rich in one of the host's elements, the monolayer sets the other's, and no further compound is considered. A method in which the monolayer is unstable against its elements has no such limits. Heights count from the bent sheet, and nearest atoms are in Å from the defect's middle, with z along the normal. Moments are Hirshfeld's. A small v is a vacancy.", "notes": ["In HSE06 and r²SCAN+rVV10 neutral P_ad is metastable, since the same atoms are lower as another defect, which is described at the end. No barrier between them was calculated, and no other neutral value is of that form.", "At the charge +2, HSE06 didn't hold a further hole at the defect.", "At the charge -2, r²SCAN+rVV10 didn't hold a further electron at the defect."], "host_values": {"lattice_constants_Å": {"HSE06": [3.159], "r²SCAN+rVV10": [3.17], "rev-vdW-DF2": [3.173]}, "bonds_in_HSE06_Å": {"W–S": [2.4]}, "band_gap_eV": {"HSE06": 2.36, "screened hybrid": 2.93, "r²SCAN+rVV10": 1.97, "rev-vdW-DF2": 1.86, "r²SCAN+rVV10 with spin–orbit coupling": 1.71, "G₀W₀ from r²SCAN, on HSE06's structure": 2.7}, "valence_band_from_the_vacuum_eV": {"HSE06": -6.11, "screened hybrid": -6.43, "r²SCAN+rVV10": -5.95, "rev-vdW-DF2": -5.93, "r²SCAN+rVV10 with spin–orbit coupling": -5.72}, "static_screening_length_in_r²SCAN+rVV10_Å": 37.7, "formation_energy_eV_per_formula_unit": {"HSE06": -2.74, "r²SCAN+rVV10": -2.55, "rev-vdW-DF2": -2.49}}, "formation_energy_when_neutral_eV": {"caution": "Some of these results are doubtful; see the notes after them.", "from black P": {"HSE06": 3.1, "r²SCAN+rVV10": 2.98, "rev-vdW-DF2": 2.92}, "notes_on_the_results": {"caution": ["At the charge 0 the same atoms were 1.4 eV lower as another defect, in HSE06, which isn't counted."]}}, "energy_released_as_the_free_neutral_atom_joins_the_sheet_eV": {"HSE06": 0.24, "r²SCAN+rVV10": 0.57, "rev-vdW-DF2": 0.73}, "charge_with_the_Fermi_level_at_mid_gap": {"HSE06": "0", "screened hybrid": "0", "r²SCAN+rVV10": "0", "rev-vdW-DF2": "0"}, "charges_stable_within_the_gap": {"HSE06": [1, 0, -1], "screened hybrid": [1, 0, -1]}, "charge_transition_levels": [{"transition": "(+1/0)", "caution": "Some of these results are doubtful; see the notes after them.", "from_the_vacuum_eV": {"HSE06": -5.63, "screened hybrid": -5.69, "r²SCAN+rVV10": -5.71, "rev-vdW-DF2": -5.8, "r²SCAN+rVV10 with spin–orbit coupling": -5.7}, "above_the_valence_band_eV": {"HSE06": 0.48, "screened hybrid": 0.74, "r²SCAN+rVV10": 0.25, "rev-vdW-DF2": 0.13, "r²SCAN+rVV10 with spin–orbit coupling": 0.02}, "below_the_conduction_band_eV": {"HSE06": 1.88, "screened hybrid": 2.19, "r²SCAN+rVV10": 1.73, "rev-vdW-DF2": 1.74, "r²SCAN+rVV10 with spin–orbit coupling": 1.69}, "notes_on_the_results": {"caution": ["At the charge 0 the same atoms were 1.4 eV lower as another defect, in HSE06, which isn't counted."]}}, {"transition": "(0/-1)", "caution": "Some of these results are doubtful; see the notes after them.", "from_the_vacuum_eV": {"HSE06": -4.04, "screened hybrid": -4.12, "r²SCAN+rVV10": -4.19, "rev-vdW-DF2": -4.4, "r²SCAN+rVV10 with spin–orbit coupling": -4.2}, "above_the_valence_band_eV": {"HSE06": 2.08, "screened hybrid": 2.31, "r²SCAN+rVV10": 1.76, "rev-vdW-DF2": 1.53, "r²SCAN+rVV10 with spin–orbit coupling": 1.52}, "below_the_conduction_band_eV": {"HSE06": 0.29, "screened hybrid": 0.62, "r²SCAN+rVV10": 0.21, "rev-vdW-DF2": 0.34, "r²SCAN+rVV10 with spin–orbit coupling": 0.19}, "notes_on_the_results": {"caution": ["At the charge 0 the same atoms were 1.4 eV lower as another defect, in HSE06, which isn't counted."]}}], "agreement_of_the_methods": "HSE06, r²SCAN+rVV10 and rev-vdW-DF2 agree on the sign of the formation energy from the elements, and span 0.18 eV, or 6% of the largest. HSE06, screened hybrid, r²SCAN+rVV10 and rev-vdW-DF2 agree on its charge at mid-gap. From the vacuum, the 4 functionals' (+1/0) levels span 0.17 eV, or 7% of HSE06's gap. From the vacuum, the 4 functionals' (0/-1) levels span 0.36 eV, or 15% of HSE06's gap.", "states": [{"charge": 1, "method": "HSE06", "net_spin_μB": 2, "structure": "One P lies 2.04 Å beyond the sheet's outer plane of atoms, in line with a site of S along the normal, with 1 S at 2.09 Å.", "largest_moments_μB": ["P 1.58", "S 0.11", "W 0.06", "W 0.06", "W 0.06"], "Bader_charges_e": ["P +0.60"], "one_electron_levels_in_the_gap_eV": {"HSE06": ["2.23: up, empty, 41% on S, 38% on W, 20% on P", "1.04 (×2): down, empty, 65% on P, 19% on S, 16% on W"], "r²SCAN+rVV10 with spin–orbit coupling": ["0.40 (×2): empty", "1.58: empty", "1.69: empty"]}, "charge_correction_eV": 0.88, "nearest_atoms": ["P 0.00 0.00 3.61", "S 0.00 0.00 1.52", "S 1.59 -2.75 1.58", "S 3.18 0.00 1.58", "S -1.60 -2.75 1.58", "S 1.59 2.76 1.58", "S -3.18 0.00 1.58", "S -1.59 2.76 1.58"]}, {"charge": 0, "method": "HSE06", "net_spin_μB": 1, "structure": "One P lies 2.02 Å beyond the sheet's outer plane of atoms, in line with a site of S along the normal, with 1 S at 2.03 Å.", "largest_moments_μB": ["P 0.78", "W 0.09", "S 0.06"], "Bader_charges_e": ["P +0.28"], "one_electron_levels_in_the_gap_eV": {"HSE06": ["0.53: up, filled, 63% on P, 19% on S, 18% on W", "0.80: down, filled, 62% on P, 20% on S, 18% on W", "1.99: down, empty, 48% on P, 26% on S, 26% on W"], "r²SCAN+rVV10 with spin–orbit coupling": ["0.36: filled", "0.58: filled", "1.24: empty"]}, "nearest_atoms": ["P 0.00 0.00 3.57", "S -0.08 -0.05 1.54", "S 1.51 2.70 1.57", "S 3.10 -0.05 1.56", "S -1.65 2.69 1.56", "S 1.51 -2.78 1.56", "S -3.23 -0.04 1.56", "S -1.64 -2.78 1.55"], "next_states_found": [{"higher_by_eV": {"HSE06": 0.22}, "net_spin_μB": 3, "structure": "One P lies 3.61 Å beyond the sheet's outer plane of atoms, in line with a site of W along the normal, with 3 S at 4.02 and 4.06 (×2) Å and 1 W at 5.17 Å. No covalent bond's length joins the P to the sheet."}]}, {"charge": -1, "method": "HSE06", "net_spin_μB": 0, "structure": "One P lies 1.99 Å beyond the sheet's outer plane of atoms, in line with a site of S along the normal, with 1 S at 1.95 Å.", "Bader_charges_e": ["P +0.16"], "one_electron_levels_in_the_gap_eV": {"HSE06": ["1.32 (×2): filled, 55% on P, 22% on S, 22% on W"], "r²SCAN+rVV10 with spin–orbit coupling": ["1.03 (×4): filled"]}, "charge_correction_eV": 0.9, "nearest_atoms": ["P 0.00 0.00 3.53", "S 0.00 0.00 1.58", "S 1.57 2.71 1.54", "S 3.14 0.01 1.54", "S -1.56 -2.72 1.54", "S -1.58 2.71 1.54", "S 1.56 -2.72 1.54", "S -3.14 0.01 1.54"]}], "lowest_neutral_shapes_of_the_search": [{"method": "r²SCAN+rVV10, roughly, in the small cell", "above_the_lowest_eV": 0.0, "net_spin_μB": 1, "structure": "One P lies 2.01 Å beyond the sheet's outer plane of atoms, in line with a site of S along the normal, with 1 S at 2.02 Å."}, {"method": "r²SCAN+rVV10, roughly, in the small cell", "above_the_lowest_eV": 0.93, "net_spin_μB": 1, "structure": "One P lies 2.67 Å beyond the sheet's outer plane of atoms, in a hollow, with 3 S at 3.23 (×2) and 3.25 Å. No covalent bond's length joins the P to the sheet."}], "the_same_neutral_atoms_as_another_defect": {"lower_by_eV": {"HSE06": 1.42, "r²SCAN+rVV10": 1.38}, "method": "HSE06", "net_spin_μB": 1, "structure": "One S lies 1.94 Å outwards and 0.05 Å sideways from a site of S, with 1 P at 1.95 Å. From it, that site's other neighbours are 3 W at 3.96 and 3.98 (×2) Å. One P lies 0.06 Å sideways from a site of S, with 1 S at 1.95 Å and 3 W at 2.39 and 2.45 (×2) Å."}, "run_times": ["r²SCAN+rVV10 single point in our DFT code (48 atoms): 13 s on 4 vCPUs (AMD EPYC).", "r²SCAN+rVV10 rough relaxations of the search, up to eight in turn, in our DFT code, 15 runs (49 atoms): 33 to 7,586 s each on 4 vCPUs (AMD EPYC, Intel Xeon).", "relaxations with a learned potential, and not DFT (49 atoms): 11 s on one shared H100.", "relaxations with the learned potential PET-MAD, and not DFT (49 atoms): 130 s on 16 vCPUs (AMD EPYC).", "r²SCAN+rVV10 single point in our DFT code, 5 runs (108 to 109 atoms): 21 to 126 s each on 16 vCPUs (AMD EPYC, Intel Xeon).", "r²SCAN+rVV10 relaxation in our DFT code, 10 runs (109 atoms): 59 to 404 s each on 16 vCPUs (AMD EPYC, Intel Xeon).", "HSE06 single point in our DFT code (108 atoms): 15 s on one H200.", "HSE06 relaxation in our DFT code, 5 runs (109 atoms): 93 to 660 s each on 16 vCPUs (Intel Xeon).", "HSE06 relaxation in our DFT code (109 atoms): 15 s on one H200.", "r²SCAN+rVV10 search for a lower electronic state in our DFT code, 4 runs (109 atoms): 155 to 560 s each on 16 vCPUs (AMD EPYC, Intel Xeon).", "HSE06 search for a lower electronic state in our DFT code (109 atoms): 1,273 s on 16 vCPUs (Intel Xeon).", "HSE06 search for a lower electronic state in our DFT code, 3 runs (109 atoms): 24 to 50 s each on one H200.", "screened hybrid single point in our DFT code (108 atoms): 20 s on one H200.", "screened hybrid single point with a search for a lower electronic state in our DFT code, 3 runs (109 atoms): 31 to 105 s each on one H200.", "rev-vdW-DF2 single point in our DFT code (108 atoms): 19 s on 16 vCPUs (AMD EPYC).", "rev-vdW-DF2 relaxation with a search for a lower electronic state in our DFT code, 3 runs (109 atoms): 53 to 382 s each on 16 vCPUs (Intel Xeon).", "r²SCAN+rVV10 spin–orbit single point in our DFT code (108 atoms): 9 s on one H200.", "r²SCAN+rVV10 spin–orbit single point with a search for a lower electronic state in our DFT code, 3 runs (109 atoms): 14 to 40 s each on one H200."]}